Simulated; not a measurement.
{"formula": "Zr5Ni4P4", "space_group": "I4/m", "property": "electric field gradients and quadrupole couplings", "method": {"name": "r²SCAN", "program": "our DFT code", "known_error": "In our tests on 74 crystals, 83 quadrupole couplings of various elements lay typically 10% from the measured ones, and within 25% four times in five, though small ones can be far off."}, "notes": ["The gradients are for atoms at rest. Vzz is the tensor's principal value of largest size. A coupling is the size of eQVzz/h, for the isotope's tabulated quadrupole moment Q (Stone, IAEA, INDC(NDS)-0833, 2021). A site's number counts its element's sites in the structure's order.", "The gradient at Ni is less sure than the known error says. In our repeats of gradients over 0.3 × 10²¹ V/m² that passed our other checks, our DFT code's and VASP's sizes differed by over a quarter at 17 of 48 sites of Ni and 12 of 44 of Ir, against 4% of all others."], "caution": "Some of these results are doubtful; see the notes after them.", "values": {"sites": {"Zr1": {"Vzz_1e21_V_per_m2": -6.75, "asymmetry": 0.0, "isotope": "91Zr", "quadrupole_coupling_size_MHz": 28.7, "highest_NQR_line_MHz": 8.62}, "Zr2": {"Vzz_1e21_V_per_m2": -3.48, "asymmetry": 0.23, "isotope": "91Zr", "quadrupole_coupling_size_MHz": 14.8, "highest_NQR_line_MHz": 4.4}, "Ni": {"Vzz_1e21_V_per_m2": 2.35, "asymmetry": 0.18, "Vzz_axis": "at right angles to c", "isotope": "61Ni", "quadrupole_coupling_size_MHz": 9.21, "highest_NQR_line_MHz": 4.63}, "P": {"Vzz_1e21_V_per_m2": 1.26, "asymmetry": 0.84}}}, "structure": {"cell": {"a": 10.304, "c": 3.625}, "sites": [["Zr", "2a", 0, 0, 0], ["Zr", "8h", 0.2972, 0.3701, 0], ["Ni", "8h", 0.1068, 0.579, 0], ["P", "8h", 0.0554, 0.2626, 0]], "relaxed_in": "r²SCAN", "starting_structure": "a calculated one, made by putting other elements into a structure from the Materials Project or the Crystallography Open Database and relaxing it with the learned potential PET-OMat"}, "ground_state": {"method": "r²SCAN", "program": "our DFT code", "energy_above_hull_meV_per_atom": 79, "magnetic_order": "none"}, "notes_on_the_results": {"notes": ["By Löwdin's projections, Ni's d orbitals hold 8.88 electrons, and dxy + dx²−y² − (dxz + dyz)/2 − dz² is +0.08, with z along the axis of Vzz. These counts move charge from anions to cations, so they compare only between sites with like neighbours, and to about 0.03 electron. A positive imbalance makes Vzz more positive, but uneven p orbitals, which aren't counted, often outweigh it.", "At Zr1, Zr2 and P, a coarser mesh of k-points may change the gradient by up to a quarter, or by 0.04 × 10²¹ V/m² where it is small.", "Where the asymmetry is near 1, Vzz's sign and axis say little."]}, "run_times": {"this_property": ["Our DFT code, r²SCAN single point with electric field gradients, 2 runs (13 atoms): 11 s (648 k-points) and 15 s (1,029 k-points) on 16 vCPUs (AMD EPYC).", "Our DFT code, r²SCAN single point (13 atoms, 648 k-points): 12 s on 16 vCPUs (AMD EPYC).", "Together these used 10 vCPU-minutes."]}}